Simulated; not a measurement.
{"formula": "GdBiBr6", "space_group": "C2", "property": "refractive index and optical absorption", "method": {"name": "r²SCAN+rVV10 by independent particles, moved to HSE06's gap, without excitons, local fields, phonons or spin–orbit coupling", "program": "dft", "known_error": "We have no test on magnets, and in our tests on 54 other crystals with direct gaps over 1.2 eV, it missed the refractive index measured below the gap by 3% on average."}, "notes": ["In a magnet one shift for all transitions is crude, and those within an ion's own shell, which colour many such crystals, are missing. Local fields would lower the index and the absorption most for light polarised perpendicular to its layers. In our tests on four layered semiconductors, that index less the one within the layers was 0.2 to 0.6 too high, so a large birefringence may be half the real one, and a small one many times too small or of the wrong sign. If p, d or f levels of Bi form a band edge, spin–orbit coupling mixes them, which can brighten a weak or forbidden transition, though not one that parity forbids. r²SCAN+rVV10 misplaces the f levels of Gd, so the transitions from or to them are unreliable.", "Spin–orbit coupling, which is left out, narrows the band gap by an estimated 0.45 eV, and may move the onsets by as much.", "The onsets share the error of HSE06's gap. In our tests on 56 compounds of Tl, Pb or Bi, HSE06 without spin–orbit coupling missed the measured gap by 0.5 eV on average, and was usually too wide.", "Coordinates of k are in the reciprocal axes of the conventional cell.", "The remaining notes are on the crystal's structure and ground state.", "Without spin–orbit coupling, the gap in r²SCAN+rVV10 of a compound of Pb, Bi or Po can be far wider than the real one, as it is in PbTe and Bi₂Te₃.", "With spin–orbit coupling a gap in r²SCAN+rVV10 is usually too narrow, so it needn't be nearer the real one than the gap without.", "r²SCAN+rVV10 can choose the wrong magnetic order, or give one to a crystal that really has none."], "caution": "The crystal's structure or ground state is in some doubt; see the notes after the results.", "values": {"refractive_index_at_long_wavelengths": 2.0, "electronic_permittivity": 4.01, "refractive_index_at_589_nm": 2.07, "refractive_index_at_589_nm_by_polarisation": {"perpendicular to the ab plane": 2.03, "along a": 2.08, "along b": 2.09}, "birefringence_at_long_wavelengths": 0.046, "birefringence_at_589_nm": 0.052, "abbe_number": 22, "onset_of_direct_absorption_at_1_per_μm_eV": 4.56, "onset_above_band_gap_eV": 0.19, "onset_of_direct_absorption_at_10_per_μm_eV": 5.23, "direct_absorption_at_589_nm_per_μm": 0, "efficiency_of_an_ideal_solar_cell_0.5_μm_thick_by_direct_absorption_percent": 0.0}, "structure": {"cell": {"a": 7.165, "b": 12.389, "c": 6.781, "beta": 110.47}, "sites": [["Gd", "2a", 0, 0, 0], ["Bi", "2a", 0, 0.6673, 0], ["Br", "4c", 0.2426, 0.0036, 0.7485], ["Br", "4c", 0.2378, 0.8358, 0.2579], ["Br", "4c", 0.2482, 0.661, 0.7477]], "relaxed_in": "r²SCAN+rVV10", "starting_structure": "a calculated one from the Open Quantum Materials Database"}, "ground_state": {"method": "r²SCAN+rVV10", "program": "dft", "energy_above_hull_meV_per_atom": 13, "magnetic_order": "ferromagnetic", "kind_of_order_is_decided_in_this_method": false}, "notes_on_the_results": {"notes": ["Every transition is moved up by 1.21 eV, which makes the least direct gap 4.44 eV, as in HSE06. The band gap in HSE06 is 4.36 eV, and without a phonon or the flip of a spin nothing is absorbed between the two.", "The transition across r²SCAN+rVV10's least direct gap, at a point near k = (0.21, 0.1, 0.23), is forbidden or nearly so: its Kane energy 2|p|²/m is under 0.01 eV. The first transition at that point whose mean Kane energy is 1 eV or more lies 0.72 eV higher.", "The polarisations' onsets lie close together: their spread, from where one reaches 1 per μm to where all do, is 0.07 eV.", "Up to 11 eV, the mean ε₂, smoothed by 0.1 eV, has peaks of 9.0 at 5.6 eV, 8.2 at 6.6 eV and 3.2 at 9.6 eV.", "The remaining notes are on the crystal's structure and ground state.", "The magnetic order is undecided, since the lowest states are too close to rank with confidence."]}, "run_times": {"this_property": ["HSE06 single point with band energies (8 atoms, 3×3×3 k-mesh, bands at 8 k-points, spin-polarised): 19 s on 16 vCPUs (AMD EPYC).", "r²SCAN+rVV10 single point with independent-particle optics (8 atoms, 160 k-points, 40-point k-mesh for the optics, 102 bands, k·p interpolation between the k-points, spin-polarised): 56 s on 16 vCPUs (Intel Xeon).", "r²SCAN+rVV10 single point with independent-particle optics (8 atoms, 160 k-points, 1 k-point for the optics, 32 empty bands, spin-polarised): 2.4 min on 16 vCPUs (Intel Xeon).", "Together these used 58 vCPU-minutes."]}}